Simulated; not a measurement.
{"formula": "Cu3Ti2Ta2O12", "space_group": "C2/m", "property": "phonon spectrum", "method": {"name": "harmonic phonons by finite displacements in r²SCAN", "program": "Our DFT code for the forces and phonopy 4.13 for the dynamical matrices, with our own scripts for the force constants, their interpolation and the sums", "known_error": "In our tests of r²SCAN, 11 of 136 crystals with a measured structure had an imaginary mode, and in 7 crystals whose lowest mode was at 20i to 73i cm⁻¹, VASP's lay within 9 cm⁻¹ of it. Those tests had phonopy's usual interpolation, and not this one, which hasn't been tested against measurement. It's least sure for the softest sound waves, which it can make too stiff or too soft, above all in layers, chains or molecules."}, "notes": ["The force constants are from frozen waves at 6 distinct wavevectors, on a superlattice that is at least 12 Å across.", "The LO–TO splitting is from Born charges and ε∞ found by perturbation theory in our DFT code with PBEsol+U, on the crystal as relaxed in PBEsol+U, with a U of 7 eV on Cu, so the longitudinal modes and the highest frequency are less sure than the rest.", "The zone's boundary is listed only where a wave doubles the cell.", "A negative frequency is an imaginary one.", "Wavevectors q are in the reciprocal axes of the conventional cell.", "The values leave out spin–orbit coupling.", "The remaining notes are on the crystal's structure and ground state.", "r²SCAN can choose the wrong magnetic order, or give one to a crystal that really has none."], "caution": "Some of these results are doubtful; see the notes after them.", "values": {"has_imaginary_modes": true, "most_imaginary_frequency_cm-1": -173, "most_imaginary_at": "q = (1, 0, 0)", "highest_frequency_cm-1": 850, "optical_frequencies_at_gamma_cm-1": [-169, 42, 73, 92, 96, 99, 127, 138, 140, 148, 148, 155, 234, 237, 244, 272, 273, 273, 273, 274, 280, 294, 295, 321, 322, 337, 359, 366, 388, 390, 402, 407, 413, 414, 418, 420, 441, 456, 474, 481, 483, 498, 507, 512, 535, 541, 543, 563, 573, 597, 611, 738, 791, 840], "frequencies_at_zone_boundary_cm-1": {"q = (1, 0, 0)": [-173, 43, 44, 64, 80, 82, 131, 140, 143, 145, 156, 172, 194, 195, 196, 216, 218, 221, 222, 256, 258, 271, 283, 290, 291, 295, 309, 332, 336, 347, 350, 350, 350, 350, 365, 388, 423, 441, 456, 464, 467, 481, 495, 501, 520, 526, 538, 541, 551, 554, 574, 575, 585, 730, 732, 769, 850], "q = (1, 0, 1/2)": [-166, 59, 99, 109, 123, 133, 138, 142, 146, 152, 165, 166, 181, 196, 226, 228, 230, 245, 247, 274, 277, 280, 282, 298, 306, 306, 307, 318, 324, 337, 371, 375, 386, 388, 397, 414, 430, 433, 447, 472, 473, 478, 484, 491, 501, 521, 537, 554, 557, 569, 569, 581, 601, 721, 731, 789, 844], "q = (0, 0, 1/2)": [-163, 64, 106, 116, 121, 129, 141, 143, 145, 152, 156, 175, 200, 203, 209, 215, 231, 238, 242, 261, 265, 279, 291, 294, 296, 308, 316, 324, 329, 348, 349, 369, 376, 394, 419, 432, 433, 435, 439, 459, 472, 477, 480, 484, 518, 518, 539, 552, 553, 556, 558, 601, 605, 724, 737, 776, 847], "q = (1/2, 1/2, 0)": [57, 64, 104, 112, 126, 135, 137, 149, 151, 152, 163, 166, 192, 219, 220, 222, 233, 234, 252, 262, 270, 278, 280, 293, 306, 307, 319, 324, 332, 339, 344, 368, 371, 402, 404, 414, 418, 433, 450, 461, 467, 472, 486, 490, 499, 513, 534, 557, 562, 564, 578, 583, 595, 728, 738, 814, 814], "q = (1/2, 1/2, 1/2)": [58, 66, 106, 110, 125, 135, 139, 141, 152, 156, 163, 167, 193, 213, 220, 222, 231, 234, 252, 265, 269, 278, 284, 292, 304, 313, 320, 325, 326, 334, 343, 369, 373, 401, 405, 410, 419, 424, 452, 458, 469, 480, 481, 503, 509, 517, 531, 536, 558, 576, 580, 582, 593, 727, 738, 814, 815]}, "dispersion_cm-1": {"(ζ, 0, 0)": {"ζ = 0": [-169, 0, 0, 0, 42, 73, 94, 96, 127, 132, 138, 145, 148, 152, 176, 236, 237, 272, 272, 273, 273, 274, 280, 294, 295, 298, 322, 323, 359, 366, 382, 390, 391, 402, 407, 413, 418, 420, 434, 456, 474, 476, 483, 498, 507, 512, 519, 539, 541, 563, 573, 597, 611, 720, 738, 791, 840], "ζ = 1/2*": [-160, 52, 59, 68, 118, 118, 133, 135, 137, 151, 155, 161, 170, 185, 209, 210, 225, 239, 257, 261, 265, 282, 295, 298, 302, 308, 312, 320, 329, 351, 354, 371, 379, 383, 392, 409, 427, 442, 459, 460, 472, 475, 488, 495, 503, 506, 534, 550, 555, 564, 568, 587, 595, 732, 738, 781, 847], "ζ = 1": [-173, 43, 44, 64, 80, 82, 131, 140, 143, 145, 156, 172, 194, 195, 196, 216, 218, 221, 222, 256, 258, 271, 283, 290, 291, 295, 309, 332, 336, 347, 350, 350, 350, 350, 365, 388, 423, 441, 456, 464, 467, 481, 495, 501, 520, 526, 538, 541, 551, 554, 574, 575, 585, 730, 732, 769, 850]}, "(0, ζ, 0)": {"ζ = 0": [-48, 0, 0, 0, 61, 75, 92, 99, 127, 137, 140, 146, 148, 155, 172, 234, 244, 271, 273, 273, 273, 274, 280, 294, 295, 304, 321, 337, 345, 366, 371, 388, 390, 402, 413, 414, 418, 420, 441, 448, 468, 474, 481, 488, 507, 512, 535, 536, 541, 543, 573, 597, 611, 727, 738, 791, 840], "ζ = 1/2*": [47, 57, 61, 80, 114, 126, 135, 137, 142, 158, 162, 162, 166, 179, 209, 223, 225, 243, 243, 256, 283, 292, 295, 296, 304, 307, 310, 316, 329, 348, 357, 365, 377, 384, 393, 408, 425, 431, 433, 454, 473, 484, 484, 504, 505, 519, 523, 535, 542, 562, 573, 590, 596, 736, 744, 804, 824], "ζ = 1": [-173, 43, 44, 64, 80, 82, 131, 140, 143, 145, 156, 172, 194, 195, 196, 216, 218, 221, 222, 256, 258, 271, 283, 290, 291, 295, 309, 332, 336, 347, 350, 350, 350, 350, 365, 388, 423, 441, 456, 464, 467, 481, 495, 501, 520, 526, 538, 541, 551, 554, 574, 575, 585, 730, 732, 769, 850]}, "(0, 0, ζ)": {"ζ = 0": [-169, 0, 0, 0, 42, 73, 96, 99, 127, 131, 138, 144, 148, 155, 173, 235, 237, 271, 272, 273, 273, 274, 280, 293, 294, 295, 322, 322, 359, 365, 381, 390, 402, 407, 413, 413, 418, 418, 420, 456, 474, 478, 483, 498, 507, 512, 518, 541, 543, 563, 573, 597, 611, 719, 738, 791, 840], "ζ = 1/4*": [-162, 51, 70, 91, 111, 114, 123, 130, 134, 138, 141, 150, 167, 175, 186, 226, 231, 250, 255, 267, 273, 283, 287, 290, 299, 308, 318, 319, 353, 353, 360, 379, 393, 404, 408, 412, 429, 435, 436, 461, 477, 478, 483, 487, 508, 518, 523, 542, 554, 560, 568, 599, 608, 726, 732, 786, 844], "ζ = 1/2": [-163, 64, 106, 116, 121, 129, 141, 143, 145, 152, 156, 175, 200, 203, 209, 215, 231, 238, 242, 261, 265, 279, 291, 294, 296, 308, 316, 324, 329, 348, 349, 369, 376, 394, 419, 432, 433, 435, 439, 459, 472, 477, 480, 484, 518, 518, 539, 552, 553, 556, 558, 601, 605, 724, 737, 776, 847]}}, "density_of_states": {"bin_width_cm-1": 50, "percent_of_modes": [0, 5, 11, 8, 7, 11, 10, 7, 7, 9, 7, 8, 1, 0, 4, 1, 2, 0], "percent_imaginary": 0.8}, "mean_frequency_cm-1": null, "zero_point_energy_meV_per_atom": null, "vibrational_entropy_J_per_K_mol_atoms": null, "isochoric_heat_capacity_J_per_K_mol_atoms": null}, "structure": {"cell": {"a": 10.456, "b": 7.441, "c": 7.433, "beta": 134.67}, "sites": [["Cu", "2a", 0, 0, 0], ["Cu", "2b", 0, 0.5, 0], ["Cu", "2c", 0, 0, 0.5], ["Ti", "4e", 0.25, 0.25, 0], ["Ta", "4f", 0.25, 0.25, 0.5], ["O", "4i", 0.3155, 0, 0.0034], ["O", "4i", 0.3201, 0, 0.6305], ["O", "8j", 0.0004, 0.1886, 0.6826], ["O", "8j", 0.1887, 0.1824, 0.1885]], "relaxed_in": "r²SCAN", "starting_structure": "a calculated one from the Materials Project"}, "ground_state": {"method": "r²SCAN", "program": "our DFT code", "energy_above_hull_meV_per_atom": 24, "magnetic_order": "antiferromagnetic"}, "notes_on_the_results": {"notes": ["For the interpolation, each force constant, apart from the dipoles' part, which is summed by Ewald's method, is shared among its pair's periodic images, with weights that fall as the seventh power of their distance, and the shares are then adjusted to meet Born and Huang's conditions of rotational invariance and zero stress. That leaves the modes at the superlattice's own wavevectors as they were calculated.", "There are imaginary modes at 4 of the 6 wavevectors that were calculated. The lowest calculated mode is 173i cm⁻¹ at the zone-boundary point q = (1, 0, 0). It has 79% of its kinetic energy on Ti and 20% on O, and moves the atoms mostly along b. Ti moves furthest. So the crystal would distort at 0 K, unless zero-point motion prevents it. Heat can make such a structure stable, which harmonic phonons can't show.", "The optical frequencies at Γ are without the shift of the longitudinal modes, which takes none above the highest.", "The sums over the modes don't count as values, since they need every mode to be real. With every imaginary mode, which is 0.8% of all, taken as a real one of the same size, the sums over the zone give a mean frequency of 357 cm⁻¹, a zero-point energy of 66.4 meV per atom, and at 298 K an entropy of 18.9 and a heat capacity of 19.1 J/(K·mol of atoms). The lowest gap in the spectrum runs from 611 to 719 cm⁻¹.", "The forces are those of its calculated antiferromagnetic order at 0 K.", "The dispersion's lines are in the reciprocal axes of the conventional cell, and run from Γ up to the wave that doubles the primitive cell. A point with * is interpolated, which is least sure for the lowest branches, and can make a real mode imaginary, or an imaginary one real. At ζ = 0 the longitudinal modes have their shift for that direction.", "The remaining notes are on the crystal's structure and ground state.", "Without a U, the gap in r²SCAN of a compound with moments on an open d shell can be several times too narrow."]}, "run_times": {"this_property": ["Our DFT code, r²SCAN single point, 155 runs (spin-polarised): from 59 s (38 atoms, 96 k-points) to 12 min (76 atoms, 48 k-points) on 16 vCPUs, summing to 9.1 h.", "Our DFT code, PBEsol+U single point, 2 runs (38 atoms, 3×3×3 k-mesh, spin-polarised): 66 to 67 s each on 4 vCPUs (Intel Xeon).", "Our DFT code, PBEsol+U single point (38 atoms, 96 k-points, spin-polarised): 30 s on 16 vCPUs (Intel Xeon).", "Our DFT code, PBEsol+U search for the lowest filling of the orbitals (38 atoms, 8 k-points, spin-polarised, light settings): 87 s on 4 vCPUs (Intel Xeon).", "Our DFT code, PBEsol+U relaxation (38 atoms, 3×3×3 k-mesh, spin-polarised, 4 steps): 27 s on 16 vCPUs (Intel Xeon).", "Our DFT code, PBEsol+U single point with band energies, 2 runs (38 atoms, 96 k-points, spin-polarised): 32 s (bands at 47 k-points) and 1.8 min (bands at 20 k-points) on 16 vCPUs.", "Our DFT code, PBEsol+U DFPT permittivity and Born charges with their ground state (38 atoms, 36 k-points, further k-points of its own for the field's response, spin-polarised): 4.2 min on 16 vCPUs (Intel Xeon).", "phonopy, phonon spectrum and thermal properties from given force constants (19 atoms): 8 s on 4 vCPUs (AMD EPYC).", "phonopy, phonon spectrum and thermal properties from given force constants (19 atoms): 71 s on 1 vCPU (Intel Xeon).", "phonopy, phonon density of states from given force constants (19 atoms): 25 s on 1 vCPU (Intel Xeon).", "phonopy, phonon dispersion from given force constants (19 atoms): 1 s on 1 vCPU (Intel Xeon).", "Together these used 148 vCPU-hours."]}}